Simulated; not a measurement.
{"formula": "Ga5P3Se3", "space_group": "Pmm2", "property": "point defect", "of": {"defect": "Se vacancy", "site": ["Se", "1b", 0, 0.5, 0.2591]}, "method": {"name": "DD-RSH-CAM supercell at one k-point, with the atoms held where r²SCAN left them after a search in PBEsol, and corrected for its size", "program": "VASP 6.6.1, with our DFT code for the band gap and the permittivities, and pydefect 0.10.1 for the correction", "known_error": "Seven anion vacancies' levels were 0.2 eV from measured ones on average."}, "caution": "Some of these results are doubtful; see the notes after them.", "values": {"host_band_gap_eV": 1.8, "stable_charges": [2, 0, -1, -2], "transition_levels": [{"charges": "+2/0", "above_valence_band_eV": 0.08, "below_conduction_band_eV": 1.73}, {"charges": "0/-1", "above_valence_band_eV": 1.28, "below_conduction_band_eV": 0.52}, {"charges": "-1/-2", "above_valence_band_eV": 1.69, "below_conduction_band_eV": 0.11}]}, "structure": {"cell": {"a": 3.86, "b": 11.578, "c": 5.509}, "sites": [["Ga", "1a", 0, 0, 0], ["Ga", "2g", 0, 0.3365, 0.0084], ["Ga", "2h", 0.5, 0.1632, 0.4969], ["P", "1c", 0.5, 0, 0.7516], ["P", "2g", 0, 0.1667, 0.2493], ["Se", "1b", 0, 0.5, 0.2591], ["Se", "2h", 0.5, 0.3412, 0.7306]], "relaxed_in": "r²SCAN", "starting_structure": "a calculated one, made by putting other elements into a structure from the Materials Project or the Crystallography Open Database and relaxing it with the learned potential PET-OMat"}, "ground_state": {"method": "r²SCAN", "program": "our DFT code", "energy_above_hull_meV_per_atom": 6, "magnetic_order": "none"}, "notes_on_the_results": {"notes": ["Charges from +2 to −2 were calculated, in a supercell of 55 atoms whose images lie 9.5 Å apart. There, at one mean-value k-point, away from Γ, VASP relaxed 14 defect structures with PBEsol, and then, with r²SCAN, the best at each charge that the defect held. A relaxation stops, often at its first step in the second functional, once it is predicted to gain under 4 meV more in the first or 8 meV in the second, and that gain is counted. One that runs out of steps may have up to 50 meV left. The size correction (after Kumagai and Oba) uses a static permittivity of 10.4 to 11.9 by axis. Of two sites it is on the one that is lowest at a charge of +2, by 0.91 eV in PBEsol. Its other charges were started only there, and on another site its levels may differ.", "VASP then ran DD-RSH-CAM on five of the defect's structures and on the perfect cell, with the atoms held. Those are the states that were stable in r²SCAN or might become so, and the hybrid hasn't tested any other charge. The valence-band top is the perfect cell's highest level, moved by r²SCAN's step from its k-point to the true top, and the gap of 1.8 eV is DD-RSH-CAM's by our DFT code. DD-RSH-CAM's share of exact exchange falls from 100% at short range to 12% at long range, which is the inverse of the crystal's electronic permittivity, and is half way between at 0.4 Å.", "As the Fermi level rises through the gap, the defect's charge goes from +2 to 0, then −1, then −2. (+2/0) lies 0.08 eV above the valence-band top and 1.73 eV below the conduction-band bottom. It takes more than one electron at once (negative U), and there the charge +1 lies 0.32 eV higher. (0/−1) lies 1.28 eV above the valence-band top and 0.52 eV below the conduction-band bottom. (−1/−2) lies 1.69 eV above the valence-band top and 0.11 eV below the conduction-band bottom.", "Counting from the valence-band top, the study from r²SCAN's energies, in HSE06's gap of 1.6 eV, has (0/−1) at 0.97 eV; (−1/−2) at 1.42 eV. That puts (0/−1) 0.62 eV and (−1/−2) 0.17 eV below HSE06's conduction-band bottom.", "At a charge of +2, its 2 nearest Ga (at first 2.34 Å away) move about 0.6 Å outwards. At a charge of 0, its 2 nearest Ga (at first 2.34 Å away) move about 0.35 Å inwards. At a charge of −1, with one unpaired electron and 56% of the atoms' spin on two Ga, its 2 nearest Ga (at first 2.34 Å away) move about 0.45 Å inwards. At a charge of −2, its 2 nearest Ga (at first 2.34 Å away) move about 0.6 Å inwards.", "That near the valence-band top, and at so high a charge, (+2/0) may not lie in the gap at all, given the error of the correction for the cell's size. That near the conduction-band bottom, and at so high a charge, (−1/−2) may not lie in the gap at all, given the error of the correction for the cell's size.", "The remaining notes are on the crystal's structure and ground state.", "At its size, the gap in r²SCAN is typically 20 to 40% too narrow, by our tests, and can be under half the real one."]}, "run_times": {"this_property": ["Our DFT code, r²SCAN DFPT permittivity and Born charges with their ground state (11 atoms, 100 k-points, 384-point k-mesh for the density and further k-points of its own for the field's response): 65 s on 16 vCPUs (AMD EPYC).", "Our DFT code, RPA@r²SCAN dielectric matrix at one q-point with its ground state (11 atoms, 4 k-points, 1,027 empty bands, 150 eV screening cutoff): 67 s on 16 vCPUs (Intel Xeon).", "Our DFT code, DD-RSH-CAM single point (11 atoms, 64 k-points): 59 s on 16 vCPUs (AMD EPYC).", "Our DFT code, DD-RSH-CAM's screened stand-in single point with band energies (11 atoms, 64 k-points, bands at 4 k-points): 2.5 min on 16 vCPUs (AMD EPYC).", "Our DFT code, r²SCAN single point (11 atoms, 32 k-points): 10 s on 4 vCPUs (AMD EPYC).", "Our DFT code, HSE06 single point with band energies (11 atoms, 64 k-points, bands at 4 k-points): 1.8 min on 16 vCPUs (AMD EPYC).", "Our DFT code, r²SCAN single point with band energies (11 atoms, 72 k-points, bands at 4 k-points): 13 s on 4 vCPUs (AMD EPYC).", "Our DFT code, r²SCAN DFPT Γ-point phonons, permittivity and Born charges with their ground state (11 atoms, 100 k-points, 384-point k-mesh for the density and further k-points of its own for the field's response): 87 s on 16 vCPUs (AMD EPYC).", "pydefect, finite-size charge corrections, 19 runs: 2 to 4 s each on 4 vCPUs, summing to 44 s.", "Its runs, timed or not, include those on the perfect crystal, and the semilocal search for the defect's structures."]}}